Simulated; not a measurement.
{"formula": "YIrO4", "space_group": "P2_1/c", "property": "electronic permittivity and Born charges", "method": {"name": "HSE06 perturbation theory, with the ions held, on the structure from r²SCAN, in its magnetic order", "program": "dft", "known_error": "In our tests of HSE06 on 15 magnetic insulators, beside four in which it gave no value or didn't finish, the electronic permittivity was typically 6% from the measured one, and no crystal's mean error was much over 10%, except in two compounds of Eu, whose values were 20 and 51% too high, but no tested crystal had a moment on a 4d or 5d metal."}, "notes": ["The structure's stability wasn't tested in HSE06.", "The remaining notes are on the crystal's structure and ground state.", "The ground state's two gaps alone don't show whether spin–orbit coupling has inverted the bands.", "The magnetic orders were compared without spin–orbit coupling, which is strong on Ir, and can change which is lowest.", "r²SCAN can choose the wrong magnetic order, or give one to a crystal that really has none."], "caution": "Some of these results are doubtful; see the notes after them.", "values": {"electronic_permittivity": null, "refractive_index": null, "principal_refractive_indices": null, "birefringence": null, "reflectance_below_the_gap": null, "electronic_polarisability_Å3_per_formula_unit": null, "electronic_permittivity_tensor": null, "born_charges_e": null}, "structure": {"cell": {"a": 7.524, "b": 5.334, "c": 7.335, "beta": 98.94}, "sites": [["Y", "4e", 0.1523, 0.2205, 0.392], ["Ir", "4e", 0.338, 0.7292, 0.1995], ["O", "4e", 0.1121, 0.5257, 0.1764], ["O", "4e", 0.1873, 0.0122, 0.1205], ["O", "4e", 0.3328, 0.6228, 0.9445], ["O", "4e", 0.4399, 0.0976, 0.8049]], "relaxed_in": "r²SCAN", "starting_structure": "a calculated one from the Alexandria database"}, "ground_state": {"method": "r²SCAN", "program": "dft", "energy_above_hull_meV_per_atom": 11, "magnetic_order": "antiferromagnetic"}, "notes_on_the_results": {"notes": ["The numbers that follow are only as calculated, and are too unsure to count as results. The response to a field didn't converge with the k-points of our usual mesh, and a run on a finer one gave no result.", "Electronic permittivity ε∞, with the ions held: 10.95 along b, and from 6.89 to 10.50 in the plane of a and c, with a mean of 9.45. Well below the gap and above the vibrations, the mean gives a refractive index of 3.074, and the birefringence is 0.683.", "Born charges in e, as means over directions: Y +4.40 (principal values +3.77, +4.41 and +5.01), Ir +4.90 (principal values +1.98, +3.95 and +8.77), O1 −3.07 (principal values −4.69, −2.56 and −1.95), O2 −2.53 (principal values −4.44, −1.99 and −1.15), O3 −2.70 (principal values −6.56, −1.22 and −0.32), O4 −1.00 (principal values −1.55, −1.11 and −0.34).", "Where the gap without exact exchange is narrow or closed, as it is here, HSE06's electronic permittivity can be far off.", "Spin–orbit coupling may invert the bands, and these values, which leave it out, could then be far off.", "The remaining notes are on the crystal's structure and ground state.", "Without a U, the gap in r²SCAN of a compound with moments on an open d shell can be several times too narrow.", "By the formula's charges, its Ir has four 5d electrons, and in an octahedron spin–orbit coupling usually leaves such an ion with no moment (J = 0). So the real crystal may well have no moments on Ir, and no order of them. In our tests K₂OsBr₆ and Ba₂YIrO₆ kept their moments even with the coupling, though both are really non-magnetic (Warzanowski et al., doi:10.1103/PhysRevB.108.125120, 2023; and Hammerath et al., arXiv:1707.06027, 2017)."]}, "run_times": {"this_property": ["HSE06 single point (24 atoms, 32 k-points, spin-polarised): 2.7 min on 16 vCPUs (AMD EPYC).", "HSE06 DFPT permittivity and Born charges with their ground state (24 atoms, 32 k-points, spin-polarised): 82 min on 32 vCPUs (AMD EPYC).", "PBEsol+U single point, 8 runs (24 atoms, spin-polarised): from 16 s (16 k-points, light settings) to 35 s (32 k-points) on 4 vCPUs (AMD EPYC), summing to 3.4 min.", "PBEsol+U single point (24 atoms, 128 k-points, spin-polarised): 27 s on 16 vCPUs (AMD EPYC).", "PBEsol+U search for the lowest filling of the orbitals, 2 runs (24 atoms, 12 k-points, spin-polarised, light settings): 20 to 38 s each on 4 vCPUs (AMD EPYC).", "PBEsol+U single point with band energies, 3 runs (24 atoms, 128 k-points, spin-polarised): from 35 s (bands at 15 k-points) to 73 s (bands at 154 k-points) on 16 vCPUs (AMD EPYC), summing to 2.5 min.", "HSE06 DFPT permittivity and Born charges with their ground state, unfinished (24 atoms, 147 k-points, spin-polarised): 16 h on 32 vCPUs (AMD EPYC).", "Together these used 570 vCPU-hours."]}}